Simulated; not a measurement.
{"formula": "AgZnAsS3", "space_group": "Cc", "property": "electronic permittivity and Born charges", "method": {"name": "HSE06 perturbation theory, with the ions held, on the structure from r²SCAN", "program": "dft", "known_error": "In our tests of HSE06 on 19 crystals without moments, the electronic permittivity was typically 2% from the measured one, and at worst 35% too low."}, "notes": ["The indices and the reflectance, at normal incidence, hold well below the gap and above the vibrations, and the polarisability is by Clausius and Mossotti's relation. A single permittivity is a mean over directions, and the single index and the reflectance follow from the mean electronic permittivity. The principal indices are listed lowest first, and the birefringence is their spread.", "Tensors have x along a and y in the plane of a and b, and a Born tensor is that of the atom at its site's listed position, with a row for each direction of the field. An element's sites are numbered in the structure's order.", "The structure's stability wasn't tested in HSE06.", "The remaining notes are on the crystal's structure and ground state.", "r²SCAN puts Cu's and Ag's filled d levels too high, so such a compound's gap is typically 0.6 to 1.1 eV too narrow, and can close."], "values": {"electronic_permittivity": 6.78, "refractive_index": 2.6, "principal_refractive_indices": [2.473, 2.636, 2.698], "birefringence": 0.225, "reflectance_below_the_gap": 0.198, "electronic_polarisability_Å3_per_formula_unit": 19.8, "electronic_permittivity_tensor": [[6.87, 0, -0.56], [0, 6.95, 0], [-0.56, 0, 6.52]], "born_charges_e": [{"site": "Ag", "mean": 1.12, "tensor": [[1.16, 0.03, -0.02], [-0.06, 1.09, 0.1], [-0.04, -0.14, 1.11]]}, {"site": "Zn", "mean": 2.22, "tensor": [[2.32, 0.09, -0.16], [-0.27, 2.15, -0.3], [-0.17, 0.2, 2.18]]}, {"site": "As", "mean": 2.44, "tensor": [[2.78, -0.21, -0.35], [-0.04, 2.71, 0.87], [-0.3, 0.69, 1.83]]}, {"site": "S1", "mean": -1.78, "tensor": [[-2.46, 0.33, -0.34], [0.41, -1.51, -0.06], [-0.06, -0.07, -1.38]]}, {"site": "S2", "mean": -2.19, "tensor": [[-2.17, 0.54, 0.56], [0.59, -1.85, -0.64], [0.38, -0.29, -2.54]]}, {"site": "S3", "mean": -1.81, "tensor": [[-1.63, 0.48, 0.31], [0.29, -2.59, -0.53], [0.19, -0.29, -1.2]]}]}, "structure": {"cell": {"a": 6.578, "b": 11.089, "c": 7.619, "beta": 115.04}, "sites": [["Ag", "4a", 0, 0.0425, 0], ["Zn", "4a", 0.0293, 0.2865, 0.5298], ["As", "4a", 0.4974, 0.1364, 0.5012], ["S", "4a", 0.379, 0.3708, 0.1547], ["S", "4a", 0.423, 0.2706, 0.7038], ["S", "4a", 0.4261, 0.0338, 0.1248]], "relaxed_in": "r²SCAN", "starting_structure": "a calculated one from the Alexandria database"}, "ground_state": {"method": "r²SCAN", "program": "dft", "energy_above_hull_meV_per_atom": 35, "magnetic_order": "none"}, "run_times": {"this_property": ["HSE06 single point (12 atoms, 3×3×3 k-mesh): 20 s on 16 vCPUs (Intel Xeon).", "HSE06 DFPT permittivity and Born charges with their ground state (12 atoms, 3×3×3 k-mesh, further k-points of its own for the field's response): 1.9 min on 16 vCPUs (AMD EPYC).", "Together these used 35 vCPU-minutes."]}}